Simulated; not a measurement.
{"formula": "GaAtBr", "space_group": "P1", "property": "spin–orbit splittings at the band edges", "method": {"name": "r²SCAN with spin–orbit coupling", "program": "dft", "known_error": "In our tests on 11 semiconductors with no atom heavier than tellurium, r²SCAN's split-off energies were typically 5% under the measured ones (in Carrier and Wei, arXiv:cond-mat/0403409), while its gaps are usually too narrow, and its spin splittings have had only one test against measurement (Sakano et al., arXiv:1205.3005)."}, "notes": ["The bands, and so the gap, were made self-consistent with spin–orbit coupling, with no atom moved.", "Coordinates of k are in the reciprocal axes of the conventional cell.", "The remaining notes are on the crystal's structure and ground state.", "Nearly all the compounds of At from which the hull is built are copies of like elements' compounds, so a missing competing phase is likelier than usual.", "Spin–orbit coupling, left out unless a result names it, is strong in At. In our r²SCAN tests it raised four astatides' formation energies by 0.2 eV per At atom, lowered KAtF₄'s by as much, and narrowed the astatides' gaps by up to 0.9 eV.", "The gap in r²SCAN+rVV10 is typically 20 to 30% too narrow, by our tests.", "With spin–orbit coupling a gap in r²SCAN+rVV10 is usually too narrow, so it needn't be nearer the real one than the gap without."], "values": {"r²SCAN_gap_without_the_coupling_eV": 1.91, "r²SCAN_gap_with_the_coupling_eV": 1.34, "valence_top_at": "near k = (0.27, 0.28, 0.28)", "conduction_bottom_at": "near k = (0.25, 0.24, 0.27)", "valence_spin_splitting_meV": 200, "conduction_spin_splitting_meV": 210}, "structure": {"cell": {"a": 5.268, "b": 6.643, "c": 6.836, "alpha": 81.79, "beta": 82.7, "gamma": 82.27}, "sites": [["Ga", "1a", 0, 0, 0], ["Ga", "1a", 0.3281, 0.147, 0.1321], ["At", "1a", 0.1394, 0.7257, 0.7577], ["At", "1a", 0.6667, 0.84, 0.3075], ["Br", "1a", 0.22, 0.3824, 0.3585], ["Br", "1a", 0.6653, 0.2678, 0.8627]], "relaxed_in": "r²SCAN+rVV10", "starting_structure": "a guess, made by putting other elements into another crystal's structure, with its cell estimated from like compounds, by learned potentials and a fit to DFT's volumes"}, "ground_state": {"method": "r²SCAN+rVV10", "program": "dft", "energy_above_hull_meV_per_atom": 14, "magnetic_order": "none"}, "notes_on_the_results": {"notes": ["Without the coupling, the valence edge at the zone-boundary point k = (0.5, 0, 0.5) has three levels within 754 meV. With it, the second pair of levels there lies 527 meV lower than the first, and the third 1.42 eV lower. The closest fit to one threefold level has a split-off energy of 1.02 eV. That doesn't count as a value, since levels so far apart may be unrelated, and fit by chance.", "Without the coupling, the conduction edge isn't a threefold level that lies clear of the other bands, so it gets no split-off energy.", "Spins at the valence edge: the band's two branches lie 203 meV apart, with their spins roughly along [2 1 0]. The edge is a valley away from the k-points at which time reversal makes them meet, so it has no linear coefficient. Of such points the band comes nearest to the edge at the zone-boundary point k = (0.5, 0, 0.5), 126 meV lower, near which its branches part by 2αk, with α of 0.47 eV Å roughly along [3 −1 2], 0.21 roughly along [1 2 −1], and 0.06 at right angles to both.", "Spins at the conduction edge: the band's two branches lie 210 meV apart, with their spins roughly along [3 2 1]. The edge is a valley away from the k-points at which time reversal makes them meet, so it has no linear coefficient."]}, "run_times": {"this_property": ["r²SCAN single point, 2 runs (6 atoms): 10 s (45 k-points) and 25 s (175 k-points) on 4 vCPUs (AMD EPYC).", "r²SCAN single point with band energies (6 atoms, 45 k-points, bands at 156 k-points): 16 s on 16 vCPUs (Intel Xeon).", "r²SCAN single point with band energies, 2 runs (6 atoms, 45 k-points): 13 s (bands at 30 k-points) and 23 s (bands at 74 k-points) on 4 vCPUs (AMD EPYC).", "r²SCAN+SOC single point with band energies (6 atoms, 45 k-points, with a search for the band edges over many further k-points): 6.1 min on 16 vCPUs (Intel Xeon).", "Together these used 1.8 vCPU-hours."]}}